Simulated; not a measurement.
{"formula": "C16H20MnN8O6", "space_group": "P-1", "property": "magnetic ordering temperature, exchange couplings and magnons", "method": {"name": "r²SCAN+rVV10 fit to collinear orders' energies, with a classical Monte Carlo", "program": "The DFT code and UppASD 6.0.2", "known_error": "On insulators in our tests, it came within a quarter of the measured ordering temperature for 8 of 17, and was mostly too high."}, "notes": ["These values belong to the calculated collinear order, which may well not be the real one, and another order would have others.", "The couplings are from the energies of collinear orders, with the relaxed crystal held. 12 runs were made, in cells of up to 102 atoms. The k-meshes have 24 to 27 points.", "The Curie–Weiss temperature is much rougher than an ordering temperature, and can have the wrong sign where couplings compete.", "With the same couplings, quantum spins S would have mean-field and Curie–Weiss temperatures (S + 1)/S times as large as these classical ones.", "For Cr, Mn, Fe and Ni, r²SCAN's couplings are about 1.2 to 2.2 times too strong (judging by Alaei et al., arXiv:2504.15764). Classical spins order too low, which partly hides that in the temperature.", "The remaining notes are on the crystal's structure and ground state.", "r²SCAN makes azides too stable beside N₂. So an azide can seem stable though the real one would release energy by giving off N₂.", "Without a U, the gap in r²SCAN+rVV10 of a compound with moments on an open d shell can be several times too narrow.", "r²SCAN+rVV10 can choose the wrong magnetic order, or give one to a crystal that really has none."], "caution": "Some of these results are doubtful; see the notes after them.", "values": {"curie_temperature_K": null}, "structure": {"cell": {"a": 5.255, "b": 9.573, "c": 10.326, "alpha": 68.46, "beta": 74.71, "gamma": 79.72}, "sites": [["Mn", "1a", 0, 0, 0], ["C", "2i", 0.0482, 0.6378, 0.8097], ["C", "2i", 0.122, 0.5122, 0.9386], ["C", "2i", 0.1455, 0.1046, 0.673], ["C", "2i", 0.3065, 0.6542, 0.5706], ["C", "2i", 0.3332, 0.1907, 0.5409], ["C", "2i", 0.3588, 0.1656, 0.413], ["C", "2i", 0.4413, 0.7733, 0.7009], ["C", "2i", 0.5001, 0.7154, 0.4529], ["O", "2i", 0.0527, 0.9379, 0.342], ["O", "2i", 0.2177, 0.0773, 0.7884], ["O", "2i", 0.2582, 0.0946, 0.0741], ["N", "2i", 0.2042, 0.5982, 0.273], ["N", "2i", 0.2299, 0.6915, 0.1612], ["N", "2i", 0.2552, 0.7864, 0.0463], ["N", "2i", 0.2758, 0.6871, 0.6903], ["H", "2i", 0.0424, 0.2633, 0.1606], ["H", "2i", 0.0894, 0.3994, 0.2306], ["H", "2i", 0.192, 0.4079, 0.9143], ["H", "2i", 0.1655, 0.5835, 0.572], ["H", "2i", 0.2435, 0.0309, 0.175], ["H", "2i", 0.2307, 0.0932, 0.4051], ["H", "2i", 0.2818, 0.5436, 0.9695], ["H", "2i", 0.4393, 0.1245, 0.0304], ["H", "2i", 0.3998, 0.793, 0.8017], ["H", "2i", 0.5113, 0.695, 0.3552]], "relaxed_in": "r²SCAN+rVV10", "starting_structure": "a measured one from the Crystallography Open Database"}, "ground_state": {"method": "r²SCAN+rVV10", "program": "dft", "energy_above_hull_meV_per_atom": 247, "magnetic_order": "ferromagnetic", "kind_of_order_is_decided_in_this_method": false}, "notes_on_the_results": {"notes": ["The fit is too poor for any of the figures below to be given as a value. Such a misfit comes from couplings of more than two spins, from orbitals that are filled differently in different orders, or from longer couplings than could be fitted.", "They are fitted to E = −Σ J e·e over pairs of unit vectors, so a positive J favours parallel spins. There are 3 couplings, out to 10.3 Å, which take in those of longer bonds. Of the couplings, 1 is too small to tell from none, and taken as none. The fit misses the energies by 0.03 meV per spin, where those energies span 0.23 meV per spin. The spins are Mn 5.0 μB, by the orders' net moments.", "The chief couplings in meV, each with the first atom's number of such neighbours: Mn–Mn +0.07 (2 at 5.26 Å), −0.03 (2 at 10.28 Å).", "All of one atom's couplings add up to: Mn +0.09 meV.", "Cooled in UppASD, the model ends in a spiral or canted state, 0.06 meV per spin below this order. That gain is 58.1% of the cooled state's energy. In that state the Mn–Mn pairs at 10.28 Å that are parallel in this order have a mean cosine of −1.00.", "In a classical Monte Carlo (UppASD) the cooled state orders at 0.32 K, against 0.82 K in mean field. That state isn't the collinear order that was calculated. In one direction its order has next to no stiffness, since its layers or chains are hardly coupled or since couplings cancel, and a lone layer or chain of such spins never quite orders. So the Monte Carlo's figure is only an estimate: the temperature at which the order spreads across the finite sample that was simulated, or across one of its layers. Whether and where the real crystal orders would depend on its anisotropy and on quantum fluctuations, which are left out. The Curie–Weiss temperature is +0.34 K.", "The remaining notes are on the crystal's structure and ground state.", "Its volume ends 6% smaller than in the measured structure from which it began. The calculation leaves out thermal and zero-point expansion.", "The magnetic order is undecided, since the lowest states are too close to rank with confidence."]}, "run_times": {"this_property": ["r²SCAN+rVV10 single point, 12 runs (102 atoms, spin-polarised): from 26 s (3×3×3 k-mesh) to 48 s (24 k-points) on 16 vCPUs (AMD EPYC), summing to 7.8 min.", "UppASD, classical Heisenberg Monte Carlo temperature scan with the model's ground state (1 spin and 2 couplings per cell, supercells of some thousands of spins): 24 s on 16 vCPUs (AMD EPYC).", "Together these used 2.2 vCPU-hours."]}}